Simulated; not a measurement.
{"formula": "Na8GeAs4", "space_group": "Fd-3m", "property": "point defect", "of": {"defect": "C on As's site"}, "method": {"name": "HSE06 supercell at one k-point, with the atoms held where r²SCAN left them after a search in PBEsol, and corrected for its size", "program": "VASP 6.6.1, with our DFT code for the band gap and the permittivities, and pydefect 0.10.1 for the correction"}, "notes": ["Charges from +3 to −1 were calculated, in a supercell of 52 atoms whose images lie 9.7 Å apart. There, at one mean-value k-point, away from Γ, VASP relaxed 19 defect structures with PBEsol, and then, with r²SCAN, the best at each charge that the defect held. A relaxation stops, often at its first step in the second functional, once it is predicted to gain under 4 meV more in the first or 8 meV in the second, and that gain is counted. One that runs out of steps may have up to 50 meV left. The size correction (after Kumagai and Oba) uses a static permittivity of 10.3, from our DFT code's perturbation theory with r²SCAN. That functional gives this crystal a direct gap of only 0.44 eV, so the permittivity is a rough one, from a coarse k-mesh that avoids the points of high symmetry.", "Only the nearest neighbours are listed, so longer bonds may be left out."], "caution": "Some of these results are doubtful; see the notes after them.", "structure": {"origin_choice": 2, "cell": {"a": 13.732}, "sites": [["Na", "16c", 0, 0, 0], ["Na", "48f", 0.3986, 0.125, 0.125], ["Ge", "8a", 0.125, 0.125, 0.125], ["As", "32e", 0.2304, 0.2304, 0.2304]], "relaxed_in": "r²SCAN", "starting_structure": "a guess, made by putting other elements into another crystal's structure, and relaxing or resizing it with learned potentials"}, "values": {"host_band_gap_eV": 0.71}, "ground_state": {"method": "r²SCAN", "program": "our DFT code", "energy_above_hull_meV_per_atom": 0, "magnetic_order": "none"}, "notes_on_the_results": {"notes": ["VASP then ran HSE06 on five of the defect's structures and on the perfect cell, with the atoms held. Those are the states that were stable in r²SCAN or might become so, and the hybrid hasn't tested any other charge. The valence-band top is the perfect cell's highest level, moved by r²SCAN's step from its k-point to the true top, and the gap of 0.7 eV is HSE06's by our DFT code.", "At a charge of +1 it was run only without spin, between two states that have spin. So a lower state there may have been missed, and the level that skips it isn't settled.", "As the Fermi level rises through the gap, the defect's charge seems to go from +2 to 0. (+2/0) isn't settled, and came out 0.51 eV above the valence-band top and 0.20 eV below the conduction-band bottom. It takes more than one electron at once, but there the charge +1 lies 0.02 eV higher, so near that a negative U isn't shown. No negative state was found to be stable in the gap.", "Counting from the valence-band top, the study from r²SCAN's energies, in the same gap, has (+2/0) at 0.40 eV.", "At a charge of 0, with one unpaired electron and 71% of the atoms' spin on one C, it has 1 Ge at 1.96 Å and 8 Na at 2.83 to 3.38 Å, where As had 1 Ge at 2.51 Å and 9 Na at 3.03 to 3.19 Å (of which 1 Na is now 3.40 Å away), and lies 0.4 Å off the site. At a charge of +2, with one unpaired electron and 67% of the atoms' spin on one C, it has 1 Ge at 1.93 Å, 1 As at 2.04 Å and 3 Na at 2.40 to 2.49 Å, where As had 1 Ge at 2.51 Å and 9 Na at 3.03 to 3.19 Å (of which 6 Na are now 3.90 to 5.17 Å away), and lies 1.9 Å off the site.", "The remaining notes are on the crystal's structure and ground state.", "In r²SCAN, a gap as narrow as this crystal's is often half the real one, or less."], "on_the_method": {"known_error": "Only two deep acceptors' levels were checked, which were 0.06 and 0.13 eV deeper than measured."}}, "run_times": {"this_property": ["Our DFT code, r²SCAN single point (26 atoms, 16 k-points): 12 s on 4 vCPUs (Intel Xeon).", "Our DFT code, HSE06 single point with band energies (26 atoms, 3×3×3 k-mesh, bands at 1 k-point): 44 s on 32 vCPUs (AMD EPYC).", "Our DFT code, r²SCAN single point with band energies (26 atoms, 3×3×3 k-mesh, bands at 4 k-points): 25 s on 4 vCPUs (Intel Xeon).", "Our DFT code, r²SCAN DFPT permittivity and Born charges with their ground state (26 atoms, 16 k-points): 5.1 min on 16 vCPUs (AMD EPYC).", "Our DFT code, r²SCAN DFPT Γ-point phonons with their ground state (26 atoms, 16 k-points): 27 min on 16 vCPUs (Intel Xeon).", "pydefect, finite-size charge corrections, 23 runs: 1 to 3 s each on 4 vCPUs (AMD EPYC), summing to 48 s.", "Its runs, timed or not, include those on the perfect crystal, and the semilocal search for the defect's structures."]}}